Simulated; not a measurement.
{"material": "amorphous SiO₂/largely crystalline HfO₂ with an oxide layer of 50% Ga and 50% Ti", "family": "dipole layers between amorphous silica and largely crystalline hafnia", "design": {"dopant": "Ga", "codopant": "Ti", "share": 50}, "added_cations_1e14_per_cm2": {"Ga": 3.63, "Ti": 3.63}, "method": "Learned potentials made this structure. NEP89 quenched the two films, and PET-MAD relaxed them, and then, with every mass set to 25 u, melted the middle of the stack at 5000 K, held it at 3200 K for 4.5 ps, cooled it to 1400 K in 9 ps and then to 100 K, and relaxed it. r²SCAN at 500 eV (PAW, Γ point, dipole correction) then relaxed it for up to 12 steps, towards 0.12 eV/Å. Atoms tagged 0 stayed where the potentials put them, and those tagged 2 moved as one body. The undoped stacks' and crystalline oxides' values were calculated beforehand in the DFT code, with the same PAW files. A threshold shift is the vacuum step of a blank, which is the same stack with a layer of HfO₂, less this stack's.", "check_against_measurements": "This method missed its check: for six elements, differences between mean shifts were 0.32 V off, where 0.25 was allowed and predicting no change gives 0.44. That supports a large change's direction, and not its size. The other quantities are unchecked. No measured shift was compared for Ga. Measured with Ti alone, in other stacks: about +0.25 V for 1 nm of its oxide (Maeng et al., Applied Physics Letters 96, 082905, 2010).", "limits": "There is no silicon channel, gate metal or fixed charge, and the layer was put at the interface by hand. The potentials have no explicit long-range electrostatics. PET-MAD's energies favour large dipoles more than r²SCAN's do, so it probably exaggerates differences between layers. The slab's free faces can set its gap. The melt's height is fixed by an assumed volume for each oxide, which the added thickness mostly repeats.", "note": "This is one small glass. Its step scatters from glass to glass by 0.6 to 1.2 V, depending on the layer, so only the mean of many is a prediction. A state's shares are as the DFT code divides it among the atoms, and another division would give other shares.", "zero_of_the_shifts": "The blank only adds HfO₂ to HfO₂, which should shift nothing, yet its vacuum step lies 0.26 ± 0.05 V from that of the stack with no layer, for an unknown cause. So the zero of these shifts is unsure by about that much, and those from the blank were mostly more negative than the measured ones.", "threshold_shift_of_all_cells_V": {"mean": 0.102, "standard_error": 0.063, "cells": 127, "mean_from_the_stack_with_no_layer": 0.364}, "r2SCAN": {"vacuum_step_hafnia_less_silica_eV": -1.932, "slab_gap_eV": 3.345, "highest_filled_state_shares": {"Si": 0.01, "O": 0.96, "Hf": 0.02, "Ga": 0.0, "Ti": 0.01}, "lowest_empty_state_shares": {"Si": 0.0, "O": 0.19, "Hf": 0.04, "Ga": 0.0, "Ti": 0.76}, "threshold_shift_V": 0.684, "largest_force_left_eV_per_angstrom": 0.119, "dopants": {"Ga": {"effective_coordination_number": 3.8, "oxygen_bond_angstrom": 1.853, "share_of_its_oxygens_on_Si": 0.82, "share_of_its_oxygens_on_Hf": 0.29}, "Ti": {"effective_coordination_number": 4.03, "oxygen_bond_angstrom": 1.841, "share_of_its_oxygens_on_Si": 0.5, "share_of_its_oxygens_on_Hf": 0.5}}, "Si_O_Si_bridges": 37, "oxygens_on_one_Si": 22, "O_O_bonds": 0}, "structure_from_the_learned_potentials": {"cell_angstrom": [10.5, 10.5, 29.0], "elements": "Si O O O O O O Si O Si O O Si O Si Si O O O O O O O Si O Si Si Si O Si O O Si O Si O O O Si Si O O O O O O Si Si O O O O O O Si Si O O O O O Si Si O O O O Si O Si O Si Hf O O Hf O O Hf Hf Hf O O Hf O O Hf O O O O O O Hf Hf O O Hf O O O O O O O O Hf O O Hf O O Hf Hf O O Hf O O O O O O Hf O Hf O O O Hf O O O Hf Hf Hf Hf O O O O O Hf Hf O Ga Ga O O O O O Ti O O O Ti O Ga O O Ga O Ti Ti O", "tags": "1110101010101110100110010101011000111110100101100001110011010011010000012111122211122211212122121112111211122212212212112221211112122121212122221111111111111111111111", "positions_angstrom": [[3.676, 6.391, 12.159], [3.07, 9.639, 11.352], [9.095, 4.062, 13.135], [4.388, 4.452, 6.271], [1.206, 7.312, 16.471], [7.135, 4.186, 6.204], [9.627, 9.79, 14.002], [8.097, 5.47, 6.58], [2.309, 7.233, 11.946], [2.338, 1.19, 6.016], [6.307, 1.452, 10.006], [5.652, 2.505, 7.648], [5.536, 7.317, 9.883], [4.384, 6.352, 10.661], [2.571, 4.107, 14.292], [0.326, 8.301, 8.64], [6.295, 3.95, 15.863], [5.387, 7.601, 8.249], [7.51, 8.94, 7.182], [0.885, 4.153, 14.456], [10.376, 1.778, 13.916], [2.685, 3.723, 7.983], [7.8, 0.941, 7.773], [0.553, 2.686, 11.081], [9.202, 10.196, 5.627], [8.339, 3.361, 11.769], [0.176, 9.542, 5.958], [9.99, 3.251, 14.376], [9.549, 5.746, 5.879], [6.244, 1.38, 11.638], [5.732, 1.191, 14.687], [5.148, 8.707, 5.987], [6.307, 1.23, 8.42], [0.181, 9.492, 7.572], [1.923, 8.581, 11.133], [4.824, 7.094, 13.07], [9.553, 8.363, 9.654], [0.428, 9.05, 11.77], [7.367, 5.201, 9.318], [5.132, 10.328, 6.243], [7.204, 0.23, 12.156], [1.743, 5.409, 6.043], [5.978, 4.854, 8.485], [9.467, 2.31, 11.268], [0.517, 6.892, 7.85], [3.451, 1.889, 9.696], [10.326, 6.847, 15.789], [0.481, 6.482, 6.276], [0.49, 7.967, 5.49], [2.345, 2.781, 5.558], [3.814, 0.568, 5.698], [5.668, 8.675, 10.739], [1.664, 8.412, 9.552], [0.89, 2.639, 9.514], [2.765, 4.144, 6.413], [6.256, 7.944, 6.918], [6.981, 6.578, 10.046], [3.134, 4.3, 15.804], [8.501, 5.274, 8.155], [4.693, 1.192, 12.164], [6.557, 0.323, 5.58], [7.849, 10.387, 6.511], [6.163, 5.371, 16.537], [10.224, 6.493, 11.309], [1.267, 0.123, 5.386], [7.986, 4.309, 10.522], [5.297, 0.058, 7.869], [2.272, 2.344, 8.729], [1.971, 1.234, 7.599], [5.749, 4.013, 7.094], [7.004, 6.656, 6.3], [9.656, 7.979, 11.24], [10.011, 2.242, 23.179], [3.91, 7.868, 15.678], [10.342, 6.527, 14.218], [0.834, 5.683, 19.493], [4.792, 5.666, 17.354], [3.613, 3.99, 23.606], [2.17, 7.489, 22.084], [4.761, 5.739, 23.172], [6.765, 2.039, 16.062], [4.445, 9.207, 17.831], [4.694, 3.849, 19.061], [10.009, 5.741, 23.187], [6.011, 5.74, 21.587], [6.053, 0.488, 23.553], [6.111, 2.262, 19.402], [1.945, 4.045, 20.082], [8.861, 7.492, 23.614], [4.548, 7.287, 19.41], [8.864, 0.498, 23.614], [2.016, 9.446, 17.887], [8.862, 3.99, 23.609], [4.759, 9.236, 23.177], [8.451, 0.234, 18.245], [0.76, 9.234, 21.602], [3.333, 0.72, 16.104], [3.8, 0.973, 14.293], [5.441, 1.661, 17.505], [0.804, 3.992, 23.552], [7.107, 7.351, 19.858], [9.09, 8.035, 16.056], [10.347, 3.871, 18.659], [3.288, 9.238, 21.79], [1.697, 7.567, 19.825], [2.068, 0.546, 19.926], [3.022, 7.673, 17.487], [8.54, 2.242, 21.79], [0.804, 0.491, 23.552], [7.426, 7.491, 22.08], [7.379, 0.557, 19.892], [3.612, 7.489, 23.604], [10.011, 9.24, 23.189], [1.025, 2.352, 19.429], [8.539, 9.243, 21.803], [3.285, 5.739, 21.788], [8.425, 7.344, 18.146], [0.767, 2.24, 21.596], [10.234, 0.88, 18.903], [4.837, 0.505, 19.651], [0.759, 5.744, 21.6], [3.291, 2.238, 21.795], [6.053, 3.996, 23.552], [3.524, 0.513, 18.039], [3.613, 0.487, 23.608], [5.67, 9.034, 19.415], [7.058, 4.009, 20.032], [9.575, 9.01, 18.604], [7.864, 2.426, 17.956], [7.427, 0.492, 22.086], [2.373, 5.646, 18.084], [8.538, 5.742, 21.799], [6.052, 7.486, 23.548], [5.776, 5.628, 19.483], [7.424, 3.992, 22.08], [0.824, 9.42, 19.45], [4.759, 2.239, 23.184], [3.12, 5.18, 13.159], [6.013, 2.246, 21.602], [9.589, 6.498, 19.413], [0.803, 7.491, 23.562], [6.014, 9.235, 21.595], [2.175, 3.989, 22.079], [2.176, 0.488, 22.081], [2.51, 2.485, 18.029], [0.128, 5.477, 12.726], [3.181, 0.898, 11.124], [6.486, 6.548, 15.503], [7.148, 9.072, 17.994], [3.005, 2.658, 13.803], [6.645, 8.936, 14.132], [2.07, 10.351, 13.816], [5.34, 7.679, 14.675], [8.127, 0.355, 16.162], [6.935, 2.74, 12.251], [9.056, 3.216, 15.699], [8.314, 9.382, 15.016], [8.38, 8.144, 12.142], [6.816, 8.995, 12.088], [9.546, 5.783, 16.812], [0.929, 4.065, 11.791], [8.999, 4.0, 17.426], [1.378, 1.364, 11.691], [0.543, 0.225, 13.144], [3.356, 4.198, 17.648], [7.219, 5.514, 17.827]]}, "structure_after_r2SCAN": {"cell_angstrom": [10.5, 10.5, 29.0], "elements": "Si O O O O O O Si O Si O O Si O Si Si O O O O O O O Si O Si Si Si O Si O O Si O Si O O O Si Si O O O O O O Si Si O O O O O O Si Si O O O O O Si Si O O O O Si O Si O Si Hf O O Hf O O Hf Hf Hf O O Hf O O Hf O O O O O O Hf Hf O O Hf O O O O O O O O Hf O O Hf O O Hf Hf O O Hf O O O O O O Hf O Hf O O O Hf O O O Hf Hf Hf Hf O O O O O Hf Hf O Ga Ga O O O O O Ti O O O Ti O Ga O O Ga O Ti Ti O", "tags": "1110101010101110100110010101011000111110100101100001110011010011010000012111122211122211212122121112111211122212212212112221211112122121212122221111111111111111111111", "positions_angstrom": [[3.745, 6.373, 12.092], [3.11, 9.634, 11.313], [9.182, 4.085, 13.101], [4.388, 4.452, 6.271], [1.366, 7.404, 16.397], [7.135, 4.186, 6.204], [9.656, 9.828, 13.884], [8.097, 5.47, 6.58], [2.383, 7.232, 11.924], [2.338, 1.19, 6.016], [6.34, 1.497, 9.993], [5.652, 2.505, 7.648], [5.565, 7.321, 9.861], [4.416, 6.34, 10.592], [2.683, 4.08, 14.192], [0.326, 8.301, 8.64], [6.439, 3.989, 15.668], [5.387, 7.601, 8.249], [7.51, 8.94, 7.182], [1.008, 4.156, 14.407], [10.479, 1.795, 13.883], [2.685, 3.723, 7.983], [7.8, 0.941, 7.773], [0.581, 2.665, 11.054], [9.202, 10.196, 5.627], [8.381, 3.379, 11.766], [0.176, 9.542, 5.958], [10.104, 3.276, 14.314], [9.549, 5.746, 5.879], [6.328, 1.374, 11.617], [5.834, 1.204, 14.601], [5.148, 8.707, 5.987], [6.307, 1.23, 8.42], [0.181, 9.492, 7.572], [1.967, 8.568, 11.107], [4.925, 7.044, 12.989], [9.568, 8.386, 9.665], [0.484, 9.018, 11.768], [7.37, 5.199, 9.314], [5.132, 10.328, 6.243], [7.327, 0.223, 12.053], [1.743, 5.409, 6.043], [5.978, 4.854, 8.485], [9.494, 2.321, 11.254], [0.517, 6.892, 7.85], [3.461, 1.925, 9.699], [10.516, 6.918, 15.674], [0.481, 6.482, 6.276], [0.49, 7.967, 5.49], [2.345, 2.781, 5.558], [3.814, 0.568, 5.698], [5.701, 8.678, 10.72], [1.68, 8.405, 9.534], [0.877, 2.627, 9.484], [2.765, 4.144, 6.413], [6.256, 7.944, 6.918], [7.012, 6.59, 10.028], [3.318, 4.303, 15.669], [8.501, 5.274, 8.155], [4.779, 1.13, 12.116], [6.557, 0.323, 5.58], [7.849, 10.387, 6.511], [6.365, 5.399, 16.37], [10.285, 6.474, 11.241], [1.267, 0.123, 5.386], [7.98, 4.315, 10.529], [5.297, 0.058, 7.869], [2.272, 2.344, 8.729], [1.971, 1.234, 7.599], [5.749, 4.013, 7.094], [7.004, 6.656, 6.3], [9.71, 7.96, 11.234], [10.224, 2.306, 23.012], [4.05, 7.9, 15.578], [10.579, 6.579, 14.112], [1.034, 5.75, 19.323], [5.015, 5.694, 17.218], [3.826, 4.055, 23.438], [2.384, 7.554, 21.917], [4.974, 5.804, 23.005], [6.908, 2.08, 15.914], [4.628, 9.281, 17.694], [4.896, 3.905, 18.94], [10.222, 5.806, 23.02], [6.224, 5.804, 21.42], [6.266, 0.553, 23.386], [6.311, 2.323, 19.248], [2.137, 4.113, 19.916], [9.074, 7.557, 23.447], [4.756, 7.344, 19.246], [9.078, 0.562, 23.447], [2.201, 9.532, 17.743], [9.075, 4.054, 23.442], [4.973, 9.301, 23.01], [8.646, 0.298, 18.091], [0.974, 9.299, 21.435], [3.441, 0.829, 16.012], [3.899, 0.953, 14.203], [5.594, 1.74, 17.369], [1.017, 4.057, 23.385], [7.311, 7.404, 19.68], [9.254, 8.081, 15.917], [10.504, 3.929, 18.529], [3.502, 9.302, 21.623], [1.91, 7.634, 19.628], [2.267, 0.621, 19.768], [3.191, 7.746, 17.402], [8.753, 2.307, 21.623], [1.018, 0.556, 23.385], [7.639, 7.556, 21.913], [7.58, 0.589, 19.74], [3.826, 7.554, 23.437], [10.225, 9.305, 23.022], [1.2, 2.427, 19.275], [8.752, 9.308, 21.636], [3.498, 5.804, 21.622], [8.634, 7.408, 17.996], [0.98, 2.305, 21.429], [10.427, 0.926, 18.78], [5.046, 0.568, 19.517], [0.972, 5.809, 21.433], [3.505, 2.303, 21.628], [6.267, 4.061, 23.385], [3.703, 0.582, 17.932], [3.826, 0.552, 23.441], [5.882, 9.103, 19.25], [7.276, 4.074, 19.87], [9.765, 9.072, 18.437], [8.017, 2.458, 17.831], [7.64, 0.557, 21.919], [2.582, 5.695, 17.923], [8.751, 5.807, 21.632], [6.266, 7.55, 23.381], [5.983, 5.679, 19.322], [7.637, 4.057, 21.913], [1.004, 9.501, 19.287], [4.973, 2.304, 23.018], [3.207, 5.141, 13.049], [6.227, 2.31, 21.435], [9.794, 6.569, 19.263], [1.016, 7.556, 23.395], [6.227, 9.3, 21.428], [2.388, 4.054, 21.912], [2.389, 0.553, 21.914], [2.694, 2.561, 17.906], [0.263, 5.488, 12.648], [3.24, 0.885, 11.092], [6.682, 6.607, 15.369], [7.337, 9.133, 17.813], [3.079, 2.623, 13.69], [6.683, 9.003, 14.047], [2.149, 10.315, 13.781], [5.461, 7.687, 14.564], [8.275, 0.414, 16.025], [6.998, 2.725, 12.274], [9.178, 3.273, 15.638], [8.381, 9.412, 14.925], [8.432, 8.085, 12.148], [6.904, 8.994, 12.013], [9.756, 5.844, 16.688], [1.001, 4.031, 11.762], [9.111, 4.093, 17.339], [1.409, 1.334, 11.64], [0.634, 0.234, 13.107], [3.558, 4.238, 17.509], [7.447, 5.495, 17.65]]}, "run_times": ["melt and quench of 2 cells with the learned potential PET-MAD, 64 runs (166 atoms): 3,446 to 5,649 s each on 4 vCPUs (AMD EPYC).", "r²SCAN relaxation, 128 runs (166 atoms): 92 to 744 s each on 16 vCPUs (AMD EPYC, Intel Xeon).", "HSE06 single point, 4 runs (166 atoms): 446 to 1,304 s each on 16 vCPUs (AMD EPYC, Intel Xeon)."]}